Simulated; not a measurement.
{"material": "amorphous Co₇₇B₁₂P₁₁", "nominal_atomic_percent": {"B": 12.0, "Co": 77.0, "P": 11.0}, "how_its_cells_were_made": "The learned potential PET-OMat-S 1.0 cooled 4 melts of about 100 atoms (starting temperature 2400 to 2500 K) at 66 to 69 K/ps, with its pressure corrected to DFT's, to 45% of their starting temperature, and then to 300 K in a few ps. VASP, in r²SCAN at one k-point, with collinear spin from a ferromagnetic start, then relaxed each glass's atoms and volume at 0 K. So fast a quench leaves more disorder than a real glass has, and the composition may really crystallise or unmix.", "cell": "Number 4 of 4. One cell's values scatter about the glass's.", "atoms_in_the_cell": {"B": 12, "Co": 77, "P": 11}, "structure": {"method": "A learned potential's quench, relaxed in r²SCAN by VASP.", "cubic_cell_side_angstrom": 10.07, "positions_angstrom": {"B": [[3.08, 3.06, 5.01], [4.35, 3.79, 0.7], [5.6, 6.57, 0.61], [9.32, 7.54, 6.03], [4.77, 0.48, 0.25], [8.58, 8.71, 7.12], [0.16, 3.67, 7.63], [6.78, 5.36, 8.27], [3.71, 10.04, 4.68], [6.41, 0.28, 9.77], [5.89, 6.94, 6.13], [1.07, 9.38, 0.27]], "Co": [[4.23, 10.04, 6.6], [3.71, 5.67, 9.72], [9.74, 0.78, 0.68], [6.43, 8.87, 6.66], [6.84, 8.9, 3.22], [5.95, 0.71, 4.85], [7.67, 2.19, 1.51], [5.69, 0.77, 2.06], [3.86, 9.5, 2.69], [4.72, 5.42, 2.03], [5.13, 3.55, 4.55], [3.86, 1.64, 3.69], [9.62, 1.9, 2.77], [7.68, 6.7, 9.87], [2.35, 3.81, 0.19], [1.6, 2.4, 3.8], [1.23, 5.36, 4.06], [2.98, 6.99, 3.76], [1.6, 9.97, 4.08], [6.09, 1.05, 7.67], [4.95, 8.44, 4.84], [0.16, 6.44, 2.01], [2.2, 9.26, 7.93], [1.57, 7.42, 9.92], [8.52, 4.8, 1.12], [0.5, 4.14, 2.21], [7.5, 8.85, 8.87], [5.48, 3.05, 2.25], [3.31, 5.06, 5.23], [4.35, 2.5, 6.54], [3.57, 1.85, 1.17], [1.56, 6.58, 6.27], [0.37, 7.61, 4.31], [1.18, 5.22, 8.41], [6.09, 4.73, 0.03], [7.55, 7.08, 4.8], [3.67, 7.46, 1.24], [5.26, 5.12, 6.86], [5.78, 8.6, 0.81], [8.41, 9.27, 5.04], [5.66, 6.97, 8.68], [9.84, 7.26, 8.04], [5.34, 6.03, 4.42], [5.76, 2.23, 9.95], [4.01, 7.28, 6.82], [1.27, 3.71, 5.92], [8.26, 0.65, 6.88], [2.26, 1.24, 6.01], [9.59, 9.6, 2.86], [1.73, 0.49, 1.93], [3.78, 1.3, 8.62], [4.35, 3.64, 8.66], [8.76, 4.89, 8.4], [7.18, 4.8, 5.65], [8.75, 5.3, 3.59], [7.77, 9.79, 1.12], [3.14, 3.93, 2.94], [8.08, 1.28, 9.19], [2.17, 3.0, 8.01], [0.33, 1.57, 7.46], [0.42, 9.3, 6.31], [6.92, 6.56, 2.23], [4.99, 9.28, 8.69], [9.51, 5.52, 6.08], [2.55, 8.56, 5.53], [6.72, 3.41, 7.94], [3.09, 9.49, 0.25], [7.64, 6.79, 7.19], [1.63, 1.17, 9.43], [9.88, 1.21, 5.08], [8.81, 3.12, 6.35], [9.86, 9.64, 8.63], [2.29, 5.69, 1.64], [0.01, 3.1, 9.56], [9.47, 8.32, 0.64], [1.61, 8.27, 2.16], [7.63, 2.87, 4.02]], "P": [[5.09, 7.58, 2.84], [3.49, 7.72, 8.92], [6.64, 2.52, 5.98], [9.77, 3.52, 4.38], [1.21, 2.39, 1.28], [7.84, 3.35, 9.76], [3.1, 5.16, 7.44], [8.65, 7.65, 2.85], [9.91, 6.03, 9.96], [6.63, 4.67, 3.24], [7.74, 0.8, 3.32]]}}, "density": {"method": "The volume that VASP's r²SCAN gave after the learned potential's quench.", "known_error": "Against 31 measured amorphous metals it was 3% high on average, and its root-mean-square error in a change was 9%.", "g_per_cm3": 8.14}}